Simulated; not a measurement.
{"formula": "BaZn2Si2O7", "space_group": "Cmcm", "property": "point defect", "of": {"defect": "Al on Zn's site"}, "method": {"name": "DD-RSH-CAM supercell at one k-point, with the atoms held where r²SCAN left them after a search in PBEsol, and corrected for its size", "program": "VASP 6.6.1, with our DFT code for the band gap and the permittivities, and pydefect 0.10.1 for the correction", "known_error": "Seventeen donors' levels were 0.19 eV from measured ones on average, but the six deeper than 0.1 eV were 0.4 off and the worst 1.7."}, "notes": ["Charges from +1 to −1 were calculated, in a supercell of 72 atoms whose images lie 10.1 Å apart. There, at one mean-value k-point, away from Γ, VASP relaxed nine defect structures with PBEsol, and then, with r²SCAN, the best at each charge that the defect held. A relaxation stops, often at its first step in the second functional, once it is predicted to gain under 4 meV more in the first or 8 meV in the second, and that gain is counted. One that runs out of steps may have up to 50 meV left. The size correction (after Kumagai and Oba) uses a static permittivity of 8.1 to 10.4 by axis.", "Only the nearest neighbours are listed, so longer bonds may be left out.", "In our tests on nine oxides of Zn, Cd or main-group metals, DD-RSH-CAM's gap was always wider than the measured one, by 0.7 eV on average. So this gap may be too wide, and levels may lie nearer one edge or both than is given.", "The remaining notes are on the crystal's structure and ground state.", "The gap in r²SCAN is typically 20 to 30% too narrow, by our tests."], "caution": "Some of these results are doubtful; see the notes after them.", "values": {"host_band_gap_eV": 7.65, "stable_charges": [1, -1], "further_charges_may_be_stable": true, "transition_levels": [{"charges": "+1/-1", "above_valence_band_eV": 7.22, "below_conduction_band_eV": 0.43}]}, "structure": {"cell": {"a": 12.96, "b": 7.838, "c": 6.625}, "sites": [["Ba", "4c", 0, 0.2335, 0.25], ["Zn", "8e", 0.2747, 0, 0], ["Si", "8g", 0.1187, 0.7962, 0.25], ["O", "4c", 0, 0.881, 0.25], ["O", "8g", 0.1929, 0.9663, 0.25], ["O", "16h", 0.1317, 0.3104, 0.5445]], "relaxed_in": "r²SCAN", "starting_structure": "a calculated one from the Materials Project"}, "ground_state": {"method": "r²SCAN", "program": "our DFT code", "energy_above_hull_meV_per_atom": 0, "magnetic_order": "none"}, "notes_on_the_results": {"notes": ["VASP then ran DD-RSH-CAM on three of the defect's structures and on the perfect cell, with the atoms held. Those are the states that were stable in r²SCAN or might become so, and the hybrid hasn't tested any other charge. The valence-band top is the perfect cell's highest level, moved by r²SCAN's step from its k-point to the true top, and the gap of 7.7 eV is DD-RSH-CAM's by our DFT code. DD-RSH-CAM's share of exact exchange falls from 100% at short range to 35% at long range, which is the inverse of the crystal's electronic permittivity, and is half way between at 0.3 Å.", "As the Fermi level rises through the gap, the defect's charge goes from +1 to −1. (+1/−1) lies 7.22 eV above the valence-band top and 0.43 eV below the conduction-band bottom. It takes more than one electron at once (negative U), and there the charge 0 lies 0.35 eV higher.", "Counting from the valence-band top, the study from r²SCAN's energies, in HSE06's gap of 5.3 eV, has (+1/0) at 5.14 eV. That puts (+1/0) 0.13 eV below HSE06's conduction-band bottom. That study's energy at a charge of 0 isn't plain r²SCAN's, whose self-interaction tends to spread a carrier. The trapped electron's energy is taken from its orbital, as calculated in the same structure without that carrier. Not all of that study's levels are settled.", "At a charge of +1, it has 4 O at 1.76 to 1.80 Å, where Zn had 4 O at 1.94 to 1.98 Å. At a charge of −1, it has 4 O at 1.80 to 1.96 Å, where Zn had 4 O at 1.94 to 1.98 Å, and one O atom has moved 1.3 Å off its site.", "At a charge of −1 the extra electrons spread widely from each of the search's usual starting structures that settled in PBEsol, whose conduction band lies too low. So four distorted starting structures were relaxed again at a k-point where that band lies 0.88 eV higher. The lowest structure that kept those electrons localised was relaxed in r²SCAN at the usual k-point, and kept them there too.", "No starting structure put a second electron into the first one's distortion, so a state with two may lie lower than any here, which would deepen its level or add one.", "The remaining notes are on the crystal's structure and ground state.", "The crystal's relaxation began in space group Cmc2_1 with 24 atoms in the primitive cell, and ended within 0.03 Å of the higher symmetry of space group Cmcm."]}, "run_times": {"this_property": ["Our DFT code, r²SCAN DFPT permittivity and Born charges with their ground state (24 atoms, 36 k-points, further k-points of its own for the field's response): 21 s on 16 vCPUs (AMD EPYC).", "Our DFT code, RPA@r²SCAN dielectric matrix at one q-point with its ground state (24 atoms, 2 k-points, 1,404 empty bands, 150 eV screening cutoff): 59 s on 16 vCPUs (AMD EPYC).", "Our DFT code, DD-RSH-CAM single point (24 atoms, 3×3×3 k-mesh): 50 s on 16 vCPUs (AMD EPYC).", "Our DFT code, DD-RSH-CAM's screened stand-in single point with band energies (24 atoms, 3×3×3 k-mesh, bands at 1 k-point): 74 s on 16 vCPUs (AMD EPYC).", "Our DFT code, r²SCAN single point (24 atoms, 36 k-points): 12 s on 4 vCPUs (AMD EPYC).", "Our DFT code, HSE06 single point with band energies (24 atoms, 3×3×3 k-mesh, bands at 1 k-point): 62 s on 16 vCPUs (AMD EPYC).", "Our DFT code, r²SCAN single point with band energies (24 atoms, 64 k-points, bands at 4 k-points): 19 s on 4 vCPUs (AMD EPYC).", "Our DFT code, r²SCAN DFPT Γ-point phonons, permittivity and Born charges with their ground state (24 atoms, 36 k-points, further k-points of its own for the field's response): 44 s on 16 vCPUs (AMD EPYC).", "pydefect, finite-size charge corrections, 14 runs: 2 to 6 s each on 4 vCPUs, summing to 44 s.", "Its runs, timed or not, include those on the perfect crystal, and the semilocal search for the defect's structures."]}}